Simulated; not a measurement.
{"formula": "Sr4PtAsO", "space_group": "I4mm", "property": "relaxed structure and formation energy", "method": {"name": "r²SCAN+rVV10", "program": "our DFT code"}, "notes": ["A learned potential took the relaxation's first steps, and DFT finished it. No distortion of lower symmetry was looked for, except any that an order of spins or orbitals brings, so the crystal may be unstable against one.", "The values with spin–orbit coupling rest on a further run, with no atom moved. All the others leave it out. In our tests on six compounds, our DFT code and VASP differed by 0.01 eV per atom on average in the coupling's effect on the formation energy.", "The hull is built from a list of measured and predicted phases of these elements, in the same method. Most of those were relaxed by a learned potential and then loosely by DFT, which in a few left the potential's cell as it was.", "In our tests the cohesive energies of 22 transition metals missed by 0.4 eV per atom on average, and a compound carries its elements' errors in proportion.", "The states at the Fermi level are averaged over about 0.1 eV.", "A label such as Sr1 counts that element's sites, in the structure's order.", "The formation energy is relative to fcc Sr (ferromagnetic in r²SCAN+rVV10, unlike the real metal; the moments lower that metal by about 8 meV per Sr atom), fcc Pt, grey As and O₂ molecules.", "Our list of phases has no other structure of this formula, so none was compared."], "values": {"formation_energy_eV_per_atom": -1.567, "energy_above_hull_meV_per_atom": 83, "cohesive_energy_eV_per_atom": 4.4, "band_gap_eV": 0.0, "states_at_fermi_level_per_eV_per_atom": 0.34, "unenhanced_sommerfeld_coefficient_mJ_per_K2_per_mol_of_atoms": 0.8, "density_g_per_cm3": 5.69, "volume_Å3_per_atom": 26.55, "magnetic_order": "none", "formation_energy_with_spin_orbit_eV_per_atom": -1.547, "band_gap_with_spin_orbit_eV": 0.0, "states_at_fermi_level_with_spin_orbit_per_eV_per_atom": 0.39, "dimensions_of_bonding": 3, "is_polar": true, "nearest_neighbours_Å": {"Sr–O": 2.42, "Sr–Pt": 3.0, "Sr–As": 3.06}, "shortest_distances_of_other_pairs_Å": {"Sr–Sr": 3.42}, "lowest_mixture_of_other_formulas": [{"formula": "Sr4As2O", "space_group": "I4/mmm", "share_of_atoms": 0.5, "formation_energy_eV_per_atom": -1.882, "structure_is_from": "the Materials Project"}, {"formula": "Sr3Pt2", "space_group": "R-3", "share_of_atoms": 0.357, "formation_energy_eV_per_atom": -0.769, "structure_is_from": "the Materials Project"}, {"formula": "SrO", "space_group": "Fm-3m", "share_of_atoms": 0.143, "formation_energy_eV_per_atom": -3.043, "structure_is_from": "the Materials Project"}], "energy_above_that_mixture_meV_per_atom": 83}, "structure": {"cell": {"a": 4.839, "c": 15.873}, "sites": [["Sr", "2a", 0, 0, 0], ["Sr", "2a", 0, 0, 0.3495], ["Sr", "4b", 0, 0.5, 0.1768], ["Pt", "2a", 0, 0, 0.811], ["As", "2a", 0, 0, 0.5424], ["O", "2a", 0, 0, 0.1681]], "relaxed_in": "r²SCAN+rVV10", "before_relaxation": {"source": "a calculated one from the Alexandria database", "space_group": "I4mm", "cell": {"a": 4.895, "c": 16.149}, "sites": [["Sr", "2a", 0, 0, 0], ["Sr", "2a", 0, 0, 0.3514], ["Sr", "4b", 0, 0.5, 0.1755], ["Pt", "2a", 0, 0, 0.8092], ["As", "2a", 0, 0, 0.5418], ["O", "2a", 0, 0, 0.1625]]}}, "notes_on_the_results": {"notes": ["Through its 4 As and 1 O, Sr1 shares faces with 4 Sr, edges with 4 Sr, and corners with 17 Sr (Sr–As/O–Sr 79 to 180°). Through its 1 As and 1 O, Sr2 shares corners with 13 Sr (Sr–O/As–Sr 79 to 180°). Through its 2 As and 2 O, Sr3 shares faces with 2 Sr, edges with 4 Sr, and corners with 12 Sr (Sr–O/As–Sr 87 to 173°). That count leaves out Pt.", "No moments survive from a start with parallel spins."], "on_the_method": {"known_error": "On compounds with a large volume per atom in our tests, it missed measured formation enthalpies by 0.06 eV per atom and volumes by 1.7% on average. Its competing phases and elements may have used any of our builds. Put on one zero, their energies agreed within 0.13 meV per atom in nine of ten, but about one magnetic run in fifty ended in another state."}}, "run_times": {"relaxation_and_ground_state": ["The learned potential PET-MAD, first guess at the structure, which DFT may not use (7 atoms): 19 s on 4 vCPUs (AMD EPYC).", "Our DFT code, r²SCAN+rVV10 single point, 4 runs (7 atoms): from 9 s (200 k-points, light settings) to 19 s (512 k-points) on 4 vCPUs, summing to 56 s.", "Our DFT code, r²SCAN+rVV10 relaxation (7 atoms, 243 k-points, 6 steps): 12 s on 16 vCPUs (AMD EPYC).", "Our DFT code, r²SCAN+rVV10 single point with band energies (7 atoms, 243 k-points, bands at 127 k-points): 10 s on 16 vCPUs (AMD EPYC).", "Our DFT code, r²SCAN+rVV10 single point with density of states (7 atoms, 147 k-points, 1,176-point k-mesh for the density of states): 10 s on 16 vCPUs (AMD EPYC).", "Our DFT code, r²SCAN+rVV10+SOC single point with density of states (7 atoms, 147 k-points, 1,176-point k-mesh for the density of states): 24 s on 16 vCPUs (AMD EPYC).", "Together these used 20 vCPU-minutes."]}}